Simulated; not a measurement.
{"formula": "NaAgO", "space_group": "I4/mmm", "property": "elastic stiffness", "method": {"name": "r²SCAN, from the stresses under strains of about 1% with the atoms relaxed, at 0 K", "program": "dft", "known_error": "In our tests of r²SCAN on semiconductors and insulators without moments, the bulk modulus was typically 6% from the measured one (167 crystals), and the shear modulus 4%, mostly too high (57)."}, "notes": ["The constants are the independent ones, in Voigt's notation, with x along a and y in the plane of a and b.", "The first three moduli are a polycrystal's, as Hill's means of Reuss's and Voigt's bounds, and they give the sound speeds and the Debye temperature. The hydrostatic bulk modulus is a single crystal's, in the limit of zero pressure. The minimum conductivity is Cahill's estimate of what vibrations alone would carry in the same solid fully disordered, at high temperature, and isn't the crystal's.", "An elastically stable crystal can still have unstable vibrations.", "The remaining notes are on the crystal's structure and ground state.", "r²SCAN puts Cu's and Ag's filled d levels too high, so such a compound's gap is typically 0.8 to 1.5 eV too narrow, and can close."], "structure": {"cell": {"a": 9.426, "c": 4.6}, "sites": [["Na", "8i", 0.3405, 0, 0], ["Ag", "8h", 0.3421, 0.3421, 0], ["O", "8j", 0.1903, 0.5, 0]], "relaxed_in": "r²SCAN", "starting_structure": "a measured one from the Crystallography Open Database"}, "values": {"bulk_modulus_GPa": 50.6, "shear_modulus_GPa": 20.3, "young_modulus_GPa": 53.8, "poisson_ratio": 0.32, "elastically_stable": true, "elastic_constants_GPa": {"C11": 86.5, "C12": 53.6, "C13": 24.1, "C33": 83.6, "C44": 12.8, "C66": 35.3}, "density_g_per_cm3": 4.77, "hydrostatic_bulk_modulus_GPa": 50.0, "bulk_modulus_bounds_GPa": [50.0, 51.1], "shear_modulus_bounds_GPa": [18.2, 22.5], "universal_anisotropy_index": 1.2, "bulk_over_shear_modulus": 2.49, "young_moduli_along_x_y_z_GPa": [52.2, 52.2, 75.3], "linear_compressibilities_along_x_y_z_per_TPa": [5.64, 5.64, 8.71], "longitudinal_sound_speed_km_per_s": 4.03, "transverse_sound_speed_km_per_s": 2.06, "mean_sound_speed_km_per_s": 2.31, "debye_temperature_K": 268, "minimum_lattice_thermal_conductivity_W_per_m_K": 0.69}, "ground_state": {"method": "r²SCAN", "program": "dft", "energy_above_hull_meV_per_atom": 0, "magnetic_order": "none"}, "run_times": {"this_property": ["r²SCAN relaxation in a fixed cell for the elastic constants, 2 runs (12 atoms, 81 k-points, 4 steps): 12 s each on 16 vCPUs (AMD EPYC).", "r²SCAN relaxation in a fixed cell for the elastic constants, 3 runs (12 atoms, 81 k-points): from 10 s (1 step) to 14 s (4 steps) on 4 vCPUs (AMD EPYC), summing to 36 s.", "Together these used 8.8 vCPU-minutes."]}}